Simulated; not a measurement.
{"formula": "KI", "space_group": "Fm-3m", "property": "the elastic constants, and the bulk, shear and Young's moduli", "method": {"name": "small strains, starting from the crystal as relaxed in BEEF-vdW", "program": "VASP 6.6.1", "run_in": "BEEF-vdW", "as_run": ["VASP strained the relaxed crystal, in BEEF-vdW."], "in_general": "The cell is strained slightly along each independent direction, its atoms are relaxed, and the elastic constants are read from the stresses, in the ground state's own method and magnetic order. The moduli are Hill's means for a dense polycrystal at 0 K. They say how a perfect crystal gives at first, and nothing of when it yields or breaks. Our DFT code, VASP or ABINIT gives the forces and stresses, and our own scripts fit the constants to them. Outside our DFT code they also relax the atoms, and they correct VASP's stress for its cutoff."}, "notes": ["VASP strained the relaxed crystal, in BEEF-vdW."], "structure": {"cell": {"a": 7.243}, "sites": [["K", "4a", 0, 0, 0], ["I", "4b", 0.5, 0.5, 0.5]], "relaxed_in": "BEEF-vdW", "starting_structure": "a measured one from the Crystallography Open Database"}, "values": {"bulk_modulus_in_GPa": 11, "shear_modulus_in_GPa": 6, "Young's_modulus_in_GPa": 16}, "notes_on_the_results": {"notes": ["Elastic constants in GPa (atoms relaxed under strains of about 1%): C₁₁ = 27.0, C₁₂ = 3.5, C₄₄ = 4.1.", "A polycrystal, by Hill's mean: bulk modulus 11.4 GPa, shear modulus 6.4 GPa, Young's modulus 16.1 GPa, Poisson's ratio 0.26."]}, "run_times": {"this_calculation": ["The learned potential PET-OMat, finite-difference Hessian to precondition DFT's relaxation, 2 runs (2 atoms): 1 s each on 4 vCPUs (AMD EPYC).", "VASP, BEEF-vdW relaxation in a fixed cell for the elastic constants, 2 runs (2 atoms, 6×6×6 k-mesh, 1 step): 19 to 21 s each on 16 vCPUs (AMD EPYC).", "Together these used 11 vCPU-minutes."]}}